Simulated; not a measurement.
{"formula": "SrCu2O2", "space_group": "I4_1/amd", "property": "point defect", "of": {"defect": "Tm on Sr's site"}, "method": {"name": "r²SCAN supercell at one k-point, searched from several starting structures in PBEsol, corrected for its size, and set against HSE06's band edges, with the 4f electrons of Tm held in the core, as many as Tm³⁺ has", "program": "VASP 6.6.1, with our DFT code for the band edges and the permittivity, and pydefect 0.10.1 for the correction", "known_error": "This sort of defect wasn't checked systematically, but donors' levels deeper than 0.1 eV were 0.4 eV from measured ones on average, and anion vacancies' 0.6 eV; any level at which the 4f shell of Tm gains or loses an electron is missing, and so is any charge that needs one; formation energies were 0.5 eV off for Schottky and Frenkel pairs, nearly all in halides, and a like calculation of neutral oxygen vacancies was 0.8 eV off."}, "notes": ["Charges from +1 to −1 were calculated, in a supercell of 50 atoms whose images lie 9.8 Å apart. There, at one mean-value k-point, away from Γ, VASP relaxed eight defect structures with PBEsol, and then, with r²SCAN, the best at each charge that the defect held. A relaxation stops, often at its first step in the second functional, once it is predicted to gain under 4 meV more in the first or 8 meV in the second, and that gain is counted. One that runs out of steps may have up to 50 meV left. The size correction (after Kumagai and Oba) uses a static permittivity of 8.8 to 15.9 by axis.", "The 4f electrons of Tm are held in the core, so any band edge, level or trapping that they would bring is left out.", "O₂ is taken as no richer than at 1000 K and 1 bar, and all else is at 0 K.", "The remaining notes are on the crystal's structure and ground state.", "r²SCAN binds monovalent Cu in oxides too weakly against divalent Cu and the metal, by about 0.1 eV for each Cu atom in our test against measurement. So it makes Cu₂O unstable against CuO and Cu, though the real one is stable.", "r²SCAN puts Cu's and Ag's filled d levels too high, so such a compound's gap is typically 0.8 to 1.5 eV too narrow, and can close."], "values": {"host_band_gap_eV": 3.19, "stable_charges": [1, -1], "transition_levels": [{"charges": "+1/-1", "above_valence_band_eV": 3.04, "below_conduction_band_eV": 0.15}], "formation_energy_with_fermi_level_at_valence_band_top_eV": {"+1": 0.11, "-1": 6.2}, "formation_energy_with_fermi_level_in_mid_gap_eV": 1.71, "growth_for_these_energies": {"favours_the_defect": "most", "chemical_potentials_from_elements_at_0_K_eV": {"Tm": -7.72, "Sr": -4.68}, "in_equilibrium_with": ["the phases into which the crystal would decompose, in its place", "elemental Cu", "solid CuO from the Materials Project", "solid Tm₂O₃ from the Materials Project"]}}, "structure": {"origin_choice": 2, "cell": {"a": 5.459, "c": 9.795}, "sites": [["Sr", "4a", 0, 0.75, 0.125], ["Cu", "8d", 0, 0, 0.5], ["O", "8e", 0, 0.25, 0.1251]], "relaxed_in": "r²SCAN", "starting_structure": "a calculated one from the Materials Project"}, "ground_state": {"method": "r²SCAN", "program": "our DFT code", "energy_above_hull_meV_per_atom": 29, "magnetic_order": "none"}, "notes_on_the_results": {"notes": ["Aligned by the mean electrostatic potential, HSE06's valence-band top lies 0.92 eV below r²SCAN's, and its conduction-band bottom 0.12 eV above r²SCAN's, whose gap is 2.15 eV with the supercell's settings. Unless it is said below, a deep level stays put while those edges move, so its depth changes by that edge's shift.", "The level (+1/−1) takes more than one electron at once (negative U), and there the charge 0 lies 0.11 eV higher by a hydrogen-like estimate.", "At a charge of +1, it has 6 O at 2.25 to 2.32 Å, where Sr had 6 O at 2.45 to 2.73 Å. At a charge of −1, it has 6 O at 2.13 to 2.35 Å, where Sr had 6 O at 2.45 to 2.73 Å, and one O atom has moved 0.8 Å towards the defect's site.", "These energies put the crystal 29 meV per atom above its competing phases of other formulas, which is within the functional's error, so it is taken as level with them, which narrows the chemical potentials' range or fixes them.", "This Tm has its usual valence at a charge of +1, so at −1 the last electrons may be trapped on the host's atoms beside it. Places off the site weren't searched at a charge of +1, and so small an ion may lie lower at one. Only the nearest neighbours are listed, so longer bonds may be left out. HSE06 often makes so wide a gap too narrow, by a few tenths of an eV or, in the widest, by over 2 eV, so levels may lie further from one edge or both than is given, and one just inside the true gap may be missed. The edges' error also passes into the formation energies of charged states, and of those with a shallow or localised carrier."]}, "run_times": {"this_property": ["Our DFT code, r²SCAN single point (10 atoms, 75 k-points): 5 s on 4 vCPUs (Intel Xeon Platinum 8488C).", "Our DFT code, HSE06 single point (10 atoms, 75 k-points): 12 s on 16 vCPUs (AMD EPYC).", "Our DFT code, r²SCAN single point with band energies (10 atoms, 147 k-points, bands at 4 k-points): 7 s on 4 vCPUs (AMD EPYC).", "Our DFT code, r²SCAN DFPT Γ-point phonons, permittivity and Born charges with their ground state (10 atoms, 5×5×5 k-mesh, further k-points of its own for the field's response): 24 s on 16 vCPUs (AMD EPYC).", "pydefect, finite-size charge corrections, 7 runs: 2 to 3 s each on 4 vCPUs, summing to 18 s.", "Its runs, timed or not, include those on the perfect crystal, and any on an element, but not those behind its hull of competing phases."]}}